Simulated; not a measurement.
{"formula": "Hf2ZrIr", "space_group": "P4/mmm", "property": "plasma frequency and Fermi velocity", "method": {"name": "r²SCAN", "program": "The DFT code and BoltzTraP2 26.3.1", "known_error": "In our tests on 28 metals, its plasma frequencies missed the measured ones by 13% in the median and were mostly too high, most of all in the magnets Fe and FeSn, at 1.7 and 2.6 times the measured."}, "notes": ["BoltzTraP2 interpolated the bands from 594 irreducible k-points. The sums over the Fermi surface are at 300 K, without spin–orbit coupling. The plasma frequency is Drude's, unscreened. All electrons are taken to have one mean free path λ, which isn't calculated. Correlations that make electrons heavier are left out."], "values": {"plasma_frequency_eV": 4.4, "rms_fermi_velocity_1e5_m_per_s": 4.25, "resistivity_times_mean_free_path_1e-16_ohm_m2": 11.6, "lowest_plasma_frequency_eV": 4.16, "highest_plasma_frequency_eV": 4.51, "resistivity_times_mean_free_path_along_best_axis_1e-16_ohm_m2": 11.1, "resistivity_times_mean_free_path_along_worst_axis_1e-16_ohm_m2": 12.7}, "structure": {"cell": {"a": 3.291, "c": 7.331}, "sites": [["Hf", "2g", 0, 0, 0.2825], ["Zr", "1c", 0.5, 0.5, 0], ["Ir", "1d", 0.5, 0.5, 0.5]], "relaxed_in": "r²SCAN", "starting_structure": "a calculated one from the Alexandria database"}, "ground_state": {"method": "r²SCAN", "program": "dft", "energy_above_hull_meV_per_atom": 105, "magnetic_order": "none"}, "notes_on_the_results": {"notes": ["The plasma frequency is 4.51 eV in the ab plane and 4.16 along c, with a root mean square of 4.40. On their own k-mesh, these sums have 0.81 states per eV and atom at the Fermi level.", "The resistivity times λ is 11.1 × 10⁻¹⁶ Ω m² in the ab plane and 12.7 along c, with a harmonic mean of 11.6."]}, "run_times": {"this_property": ["r²SCAN single point with band energies, 5 runs (4 atoms, 576 k-points): from 7 s (bands at 105 k-points) to 16 s (bands at 320 k-points) on 4 vCPUs (AMD EPYC), summing to 55 s.", "BoltzTraP2, band interpolation and Boltzmann transport, 3 runs (4 atoms, 5 bands): from 4 s (234 irreducible k-points) to 6 s (594 irreducible k-points) on 4 vCPUs (Intel Xeon), summing to 15 s.", "Together these used 4.7 vCPU-minutes."]}}